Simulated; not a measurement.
{"formula": "CaOsBr6", "space_group": "C2/m", "property": "magnetic ordering temperature, exchange couplings and magnons", "method": {"name": "r²SCAN+rVV10 fit to collinear orders' energies, with a classical Monte Carlo", "program": "The DFT code and UppASD 6.0.2", "known_error": "On insulators in our tests, it came within a quarter of the measured ordering temperature for 8 of 17, and was mostly too high."}, "notes": ["These values belong to the calculated collinear order, which may well not be the real one, and another order would have others.", "The couplings are from the energies of collinear orders, with the relaxed crystal held. 16 runs were made, in cells of up to 32 atoms. The k-meshes have 18 to 48 points.", "The magnons are from linear spin-wave theory without anisotropy.", "The Curie–Weiss temperature is much rougher than an ordering temperature, and can have the wrong sign where couplings compete.", "A coupling's neighbours are the number of such pairs that an atom of its first site has, on average.", "With the same couplings, quantum spins S would have mean-field and Curie–Weiss temperatures (S + 1)/S times as large as these classical ones.", "The values leave out spin–orbit coupling.", "The remaining notes are on the crystal's structure and ground state.", "The ground state's two gaps alone don't show whether spin–orbit coupling has inverted the bands.", "Without a U, the gap in r²SCAN+rVV10 of a compound with moments on an open d shell can be several times too narrow.", "With spin–orbit coupling a gap in r²SCAN+rVV10 is usually too narrow, unless the bands are inverted, so it needn't be nearer the real one than the gap without.", "The magnetic orders were compared without spin–orbit coupling, which is strong on Os, and can change which is lowest.", "r²SCAN+rVV10 can choose the wrong magnetic order, or give one to a crystal that really has none."], "caution": "Some of these results are doubtful; see the notes after them.", "structure": {"cell": {"a": 8.176, "b": 10.551, "c": 6.846, "beta": 111.19}, "sites": [["Ca", "2a", 0, 0, 0], ["Os", "2c", 0, 0, 0.5], ["Br", "4i", 0.2698, 0, 0.4109], ["Br", "8j", 0.1342, 0.1696, 0.7654]], "relaxed_in": "r²SCAN+rVV10", "starting_structure": "a calculated one from the Alexandria database"}, "values": {"neel_temperature_K": 4.2, "mean_field_temperature_K": 6.7, "curie_weiss_temperature_K": -6.5, "model_keeps_the_order": true, "magnon_bandwidth_meV": 2.1, "fastest_magnon_speed_km_per_s": 1.4, "slowest_magnon_speed_km_per_s": 0.54, "mean_spins_with_what_they_induce_μB": {"Os": 2.0}, "chief_couplings": [{"pair": "Os–Os", "distance_Å": 6.67, "neighbours": 4, "spins": "opposed", "J_meV": -0.42}, {"pair": "Os–Os", "distance_Å": 6.85, "neighbours": 2, "spins": "parallel", "J_meV": 0.1}, {"pair": "Os–Os", "distance_Å": 8.18, "neighbours": 2, "spins": "parallel", "J_meV": -0.09}]}, "ground_state": {"method": "r²SCAN+rVV10", "program": "dft", "energy_above_hull_meV_per_atom": 71, "magnetic_order": "antiferromagnetic", "kind_of_order_is_decided_in_this_method": false}, "notes_on_the_results": {"notes": ["They are fitted to E = −Σ J e·e over pairs of unit vectors, so a positive J favours parallel spins. There are 5 couplings, out to 8.6 Å, which take in those of longer bonds. Of the couplings, 2 are too small to tell from none, and taken as none. The fit misses the energies by 0.08 meV per spin, where those energies span 1.9 meV per spin. So large a misfit could hide weak couplings that matter, so the results are rough.", "All of one atom's couplings add up to: Os +1.72 meV. In such a sum each counts as positive where it favours this order. In the model, parallel spins lie 1.7 meV per spin above this order, with the structure held.", "In the model this order is stable against every small turn, so no spiral, canting or other order lies lower.", "The remaining notes are on the crystal's structure and ground state.", "Started from a learned potential's guess instead, DFT relaxes the crystal into another form, with space group P-31m and 31.50 Å³ per atom, which is 16 meV per atom lower, and which the energy above the hull doesn't count.", "By the formula's charges, its Os has four 5d electrons, and in an octahedron spin–orbit coupling usually leaves such an ion with no moment (J = 0). So the real crystal may well have no moments on Os, and no order of them. In our tests K₂OsBr₆ and Ba₂YIrO₆ kept their moments even with the coupling, though both are really non-magnetic (Warzanowski et al., doi:10.1103/PhysRevB.108.125120, 2023; and Hammerath et al., arXiv:1707.06027, 2017)."]}, "run_times": {"this_property": ["r²SCAN+rVV10 single point, 16 runs (spin-polarised): from 11 s (16 atoms, 40 k-points) to 50 s (32 atoms, 24 k-points) on 16 vCPUs, summing to 5.2 min.", "UppASD, classical Heisenberg Monte Carlo temperature scan with the model's ground state and spin waves (2 spins and 8 couplings per cell, supercells of some thousands of spins): 19 s on 16 vCPUs (AMD EPYC).", "Together these used 89 vCPU-minutes."]}}